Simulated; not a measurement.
{"formula": "Ca2Mg3Si4", "space_group": "C2/m", "property": "optical response and colour of a metal", "method": {"name": "r²SCAN", "program": "dft", "known_error": "In our tests on 21 metals, its reflectance near 633 nm missed the measured one by 4 percentage points in the median, but by 19 to 28 in copper, TiN and AuAl₂, and in an earlier test by 38 in VN."}, "notes": ["The spectrum is that of independent particles, without local fields or spin–orbit coupling. The free electrons' damping isn't calculated, but taken as 0.1 eV. The transitions between bands are smeared by 0.1 eV, and their lifetimes, which would smooth peaks and dips, are left out.", "A reflectance is a flat surface's at normal incidence, and the colour is that of its mirror reflection in daylight. They and ε are means over polarisations. The film is free-standing and has that mean ε, and the sunlight is AM1.5G. The sphere is far smaller than the wavelength, and a value for a range is a mean over photon energy.", "The lowest plasmon is taken as the first energy at which ε₁ rises through zero with an ε₂ under 2, or under 5 if that zero is sharp. The strongest peak of energy loss can lie far higher. Over 8 eV ε₁ often grazes zero, so the plasmon can be many eV wide, and another zero could have counted. Its energy hasn't been tested against measurement."], "values": {"unscreened_plasma_energy_of_free_electrons_eV": 2.3, "least_unscreened_plasma_energy_over_polarisations_eV": 1.24, "polarisation_of_plasmon_and_onset": "in the direction in which the crystal conducts best", "lowest_plasmon_eV": 13.86, "interband_onset_eV": null, "reflectance_percent": {"450 nm": 48, "550 nm": 46, "633 nm": 45, "650 nm": 44}, "permittivity_at_633_nm": {"ε1": 12, "ε2": 16}, "interband_ε2": {"0.5 eV": 24, "0.75 eV": 18, "1 eV": 13, "1.25 eV": 11, "1.5 eV": 12, "2 eV": 17, "3 eV": 17, "5 eV": 7.0}, "colour_CIELAB": {"L*": 73, "a*": 0, "b*": -3, "C*": 3}, "sunlight_absorbed_by_an_opaque_piece_percent": 54, "daylight_through_a_10_nm_film_percent": 25, "width_of_hyperbolic_range_eV": 0.0, "absorption_of_a_small_sphere_in_water_um2_per_um3": {"400 to 700 nm": 11, "700 to 1350 nm": 6.2}, "mean_interband_ε2_from_800_to_2500_nm": 15}, "structure": {"cell": {"a": 12.008, "b": 4.371, "c": 14.75, "beta": 95.76}, "sites": [["Ca", "4i", 0.0492, 0, 0.3653], ["Ca", "4i", 0.1362, 0, 0.0943], ["Mg", "4i", 0.1267, 0, 0.8531], ["Mg", "4i", 0.2247, 0, 0.5696], ["Mg", "4i", 0.3245, 0, 0.2949], ["Si", "4i", 0.299, 0, 0.7516], ["Si", "4i", 0.4024, 0, 0.4729], ["Si", "4i", 0.427, 0, 0.0495], ["Si", "4i", 0.4938, 0, 0.7936]], "relaxed_in": "r²SCAN", "starting_structure": "a guess, made by putting other elements into another crystal's structure, and relaxing or resizing it with learned potentials"}, "ground_state": {"method": "r²SCAN", "program": "dft", "energy_above_hull_meV_per_atom": 26, "magnetic_order": "none"}, "notes_on_the_results": {"notes": ["The free electrons' plasma energy is 2.30 eV (2.8 along b, 2.5 along a and 1.2 perpendicular to the ab plane). The plasmon is given for light polarised in the direction in which the crystal conducts best. That polarisation's ε₁ first rises through zero at 1.19 eV, but with an ε₂ of 7.2 that is too damped to count as a plasmon. The lowest zero that is sharp, or has little loss, is the plasmon at 13.86 eV.", "Up to 8 eV, the mean ε₂ of the transitions between bands has a local peak of 18 at 2.8 eV. For light polarised in the direction in which the crystal conducts best, the ε₂ of the transitions between bands is already over 1 at 0.3 eV, the lowest energy that is looked at, so no onset is given. A clear window, in which it stays under 1 just above the plasmon, is looked for only where the plasmon lies under 5 eV.", "At 633 nm, by axis, ε is 10 + 11i along b, 11 + 21i nearly perpendicular to the bc plane and 15 + 18i at 5° from c. Depending on the polarisation, the reflectance runs from 38 to 50%, a contrast of 12 points.", "Between 0.5 and 5 eV, a small sphere of it in water absorbs with its most prominent peak at 1.15 eV, where its cross-section for each volume is 7.7 μm² per μm³ and ε is −1.3 + 7.6i for the polarisation that absorbs most. By 5 eV that cross-section has risen further, to 73. The sphere's plasmon needs ε₁ near −3.5 and a small ε₂.", "From 2.91 eV to 3.93 eV, ε₁ is negative for one polarisation and positive for another, and that is the widest of several such stretches. But to count as hyperbolic it has to be larger in size than ε₂ in both, and no such range is 0.05 eV wide. Within that stretch it comes nearest at 3.62 eV, where ε is −4.9 + 18i at 25° from a and 3.7 + 14i along b."]}, "run_times": {"this_property": ["r²SCAN single point with independent-particle optics (18 atoms, 160 k-points, 40-point k-mesh for the optics, 196 bands, k·p interpolation between the k-points): 58 s on 16 vCPUs (AMD EPYC)."]}}